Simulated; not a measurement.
{"formula": "Ca2BN", "space_group": "C2/m", "property": "orbital make-up of the electronic states", "method": {"name": "r²SCAN+rVV10, with Löwdin's projections of the states", "program": "our DFT code", "known_error": "In our tests on 61 crystals, our DFT code and VASP agreed within 0.05 eV on a centre and 1 point on a share nine times in ten, but another choice of orbitals often changes a share by 10 to 60% of itself, and typically moves a centre by 0.1 eV, or by 0.3 for an early metal's d and 0.7 for a metal's p."}, "notes": ["Our DFT code projects the states on free atoms' orbitals, made orthogonal by Löwdin's method, and our own script averages over energy, so counts and shares are approximate.", "A shell's centre is the mean energy of the middle 80% of its filled states, over all its element's atoms, and its marks are the means around their 10% and 90% points. Its count includes its share of the bonds, so a formally empty shell has one too.", "What a shell has below the lowest energy that is counted, as in the 2s bands of N, O and F, is left out, so its count can be short.", "Energies are from the Fermi level, and states are counted down to −12 eV. A shell may have gaps between its marks, so its centre is a mean and needn't be a level. Weight in a distant band can pull a mark far out, and the centre too.", "Densities of states are of both spins, and are converged to about 5%, except beside narrow peaks and in dips. Those at the Fermi level are averaged over about 0.1 eV, so beside a steep edge they take in its tail.", "The rest of the states lies in shells that aren't named, such as most elements' outer s, or in no orbital, as between the atoms. Most metals' empty p shells aren't projected on, so their neighbours' counts and shares take in part of that weight.", "The empty d shell of Ca is projected on for the shares, and not for the counts.", "The d shell of Ca is wide enough to take in part of the neighbours' states, so its weight at the Fermi level can be too high."], "structure": {"cell": {"a": 12.799, "b": 3.542, "c": 9.267, "beta": 131.76}, "sites": [["Ca", "4i", 0.061, 0, 0.3482], ["Ca", "4i", 0.2911, 0, 0.8847], ["B", "4i", 0.426, 0, 0.3877], ["N", "4i", 0.3749, 0, 0.1999]], "relaxed_in": "r²SCAN+rVV10", "starting_structure": "a calculated one, made by putting other elements into a structure from the Materials Project or the Crystallography Open Database and relaxing it with the learned potential PET-OMat"}, "values": {"filled_shells": {"B 2p": {"electrons_per_atom": 2.4, "centre_eV": -4.12, "lower_mark_eV": -7.8, "upper_mark_eV": -0.8}, "N 2p": {"electrons_per_atom": 4.5, "centre_eV": -4.59, "lower_mark_eV": -6.2, "upper_mark_eV": -2.0}}, "states_at_the_fermi_level_per_eV_per_atom": 0.29, "mean_states_per_eV_per_atom_in_ranges_from_the_fermi_level": {"−1.5 to 0 eV": 0.37, "−0.3 to 0 eV": 0.31, "0 to 0.3 eV": 0.27, "0 to 1.5 eV": 0.42}, "shares_at_the_fermi_level_percent": {"Ca 3d": 47, "B 2p": 16, "N 2p": 8, "the rest": 29}, "states_at_the_fermi_level_per_eV_per_atom_of_its_element": {"Ca 3d": 0.27, "B 2p": 0.19, "N 2p": 0.098}}, "ground_state": {"method": "r²SCAN+rVV10", "program": "our DFT code", "energy_above_hull_meV_per_atom": 18, "magnetic_order": "none"}, "notes_on_the_results": {"notes": ["Within 1.5 eV of the Fermi level the density of states, per eV and atom and averaged over about 0.1 eV, is highest (0.64) at −1.10 eV. It stays above half of that from −1.78 to −0.88 eV, which reaches beyond those 1.5 eV. Within 1.5 eV of the Fermi level it is lowest (0.25) at −0.75 eV."]}, "run_times": {"this_property": ["Our DFT code, r²SCAN+rVV10 single point with density of states, 2 runs (8 atoms, 11×11×11 k-mesh, 20×20×20 k-mesh for the density of states): 71 to 83 s each on 16 vCPUs (AMD EPYC).", "Of these, the runs added for the analysis of the shells (methods run: r²SCAN+rVV10) used 19 vCPU-minutes.", "Of these, the runs added for the analysis of the Fermi level (methods run: r²SCAN+rVV10) used 22 vCPU-minutes.", "A calculation may also rest on runs that weren't added for it."]}}